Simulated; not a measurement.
{"formula": "CaMg", "space_group": "Pm-3m", "property": "plasma frequency and Fermi velocity", "method": {"name": "r²SCAN", "program": "The DFT code and BoltzTraP2 26.3.1", "known_error": "In our tests on 28 metals, its plasma frequencies missed the measured ones by 13% in the median and were mostly too high, most of all in the magnets Fe and FeSn, at 1.7 and 2.6 times the measured."}, "notes": ["BoltzTraP2 interpolated the bands from 330 irreducible k-points. The sums over the Fermi surface are at 300 K, without spin–orbit coupling. The plasma frequency is Drude's, unscreened. All electrons are taken to have one mean free path λ, which isn't calculated. Correlations that make electrons heavier are left out."], "values": {"plasma_frequency_eV": 6.14, "rms_fermi_velocity_1e5_m_per_s": 7.63, "resistivity_times_mean_free_path_1e-16_ohm_m2": 10.6}, "structure": {"cell": {"a": 3.972}, "sites": [["Ca", "1a", 0, 0, 0], ["Mg", "1b", 0.5, 0.5, 0.5]], "relaxed_in": "r²SCAN", "starting_structure": "a calculated one from the Materials Project"}, "ground_state": {"method": "r²SCAN", "program": "dft", "energy_above_hull_meV_per_atom": 18, "magnetic_order": "none"}, "notes_on_the_results": {"notes": ["On their own k-mesh, these sums have 0.78 states per eV and atom at the Fermi level.", "The remaining notes are on the crystal's structure and ground state.", "The crystal's relaxation began in space group Pmma with 4 atoms in the primitive cell, and ended within 0.03 Å of the higher symmetry of space group Pm-3m."]}, "run_times": {"this_property": ["r²SCAN single point with band energies, 5 runs (2 atoms, 686 k-points): from 4 s (bands at 320 k-points) to 7 s (bands at 330 k-points) on 4 vCPUs, summing to 26 s.", "BoltzTraP2, band interpolation and Boltzmann transport, 3 runs (2 atoms): from 8 s (4 bands, 60 irreducible k-points) to 10 s (3 bands, 330 irreducible k-points) on 4 vCPUs (AMD EPYC), summing to 26 s.", "Together these used 3.5 vCPU-minutes."]}}